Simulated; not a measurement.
{"formula": "Ba6Mg23", "space_group": "Fm-3m", "property": "shifts of the vibrations at Γ with pressure", "method": {"name": "harmonic modes at Γ, from force constants by displacements in r²SCAN, in cells with 2% less and more volume, with the shape and atoms relaxed, in the same magnetic order", "program": "The DFT code, with our own scripts for the modes and their slopes", "known_error": "In our only test on a metal, Sb, the slope was nearly twice the measured one, while in 14 insulators without moments, half of 62 measured slopes, all under 10 cm⁻¹ per GPa, were met within 0.4."}, "notes": ["A Grüneisen parameter is −d ln ν/d ln V, and a slope is that times the frequency over the bulk modulus, both at zero pressure and 0 K.", "Under 50 cm⁻¹ neither a Grüneisen parameter nor a slope counts as a value, since a small error in the forces can change them much.", "In our tests, two codes' Grüneisen parameters differed by up to 0.15 for lines above 170 cm⁻¹, and mostly by up to 0.4 for those from 90 to 150, and none under 90 was compared. For a line near 90 cm⁻¹ that pressure softens fast, they were −5.9 and −4.4.", "In our tests on 20 non-magnetic metals in r²SCAN, 1.5 times the k-points along each axis changed the highest line's Grüneisen parameter by 3% or less in 18, and by 10 and 14% in the other two.", "The k-points can move a metal's low modes far: in our tests a denser mesh raised one by half in one metal, and made a large imaginary one real in another."], "caution": "Some of these results are doubtful; see the notes after them.", "structure": {"cell": {"a": 15.213}, "sites": [["Ba", "24e", 0.2888, 0, 0], ["Mg", "4a", 0, 0, 0], ["Mg", "24d", 0, 0.25, 0.25], ["Mg", "32f", 0.1234, 0.1234, 0.1234], ["Mg", "32f", 0.3223, 0.3223, 0.3223]], "relaxed_in": "r²SCAN", "starting_structure": "a calculated one from the Materials Project"}, "values": {"highest_mode_slope_cm-1_per_GPa": 14.3, "highest_mode_gruneisen_parameter": 1.47, "least_gruneisen_parameter_of_modes_from_50_cm-1": 0.8, "modes": [{"frequency_cm-1": 39, "symmetry": "Eg", "allowed_in": "Raman", "gruneisen_parameter": null, "slope_cm-1_per_GPa": null, "kinetic_energy_and_motion": "Ba 92%"}, {"frequency_cm-1": 63, "symmetry": "T1u", "allowed_in": "infrared", "gruneisen_parameter": 1.0, "slope_cm-1_per_GPa": 2.3, "kinetic_energy_and_motion": "Ba 84%, Mg 16%"}, {"frequency_cm-1": 65, "symmetry": "T2u", "allowed_in": "neither Raman nor infrared", "gruneisen_parameter": 1.1, "slope_cm-1_per_GPa": 2.7, "kinetic_energy_and_motion": "Ba 90%"}, {"frequency_cm-1": 68, "symmetry": "T1g", "allowed_in": "neither Raman nor infrared", "gruneisen_parameter": 1.0, "slope_cm-1_per_GPa": 2.6, "kinetic_energy_and_motion": "Ba 94%"}, {"frequency_cm-1": 68, "symmetry": "A1g", "allowed_in": "Raman", "gruneisen_parameter": 1.1, "slope_cm-1_per_GPa": 2.8, "kinetic_energy_and_motion": "Ba 99%"}, {"frequency_cm-1": 74, "symmetry": "T2g", "allowed_in": "Raman", "gruneisen_parameter": 1.1, "slope_cm-1_per_GPa": 3.0, "kinetic_energy_and_motion": "Ba 88%"}, {"frequency_cm-1": 97, "symmetry": "T1u", "allowed_in": "infrared", "gruneisen_parameter": 1.1, "slope_cm-1_per_GPa": 4.1, "kinetic_energy_and_motion": "Mg 65%, Ba 35%"}, {"frequency_cm-1": 113, "symmetry": "T2u", "allowed_in": "neither Raman nor infrared", "gruneisen_parameter": 0.8, "slope_cm-1_per_GPa": 3.5, "kinetic_energy_and_motion": "Mg 94%"}, {"frequency_cm-1": 122, "symmetry": "T1u", "allowed_in": "infrared", "gruneisen_parameter": 1.2, "slope_cm-1_per_GPa": 5.6, "kinetic_energy_and_motion": "Mg 87%"}, {"frequency_cm-1": 128, "symmetry": "T2g", "allowed_in": "Raman", "gruneisen_parameter": 1.6, "slope_cm-1_per_GPa": 7.9, "kinetic_energy_and_motion": "Mg 91%"}, {"frequency_cm-1": 133, "symmetry": "T2u", "allowed_in": "neither Raman nor infrared", "gruneisen_parameter": 0.8, "slope_cm-1_per_GPa": 3.9, "kinetic_energy_and_motion": "Mg 100%"}, {"frequency_cm-1": 134, "symmetry": "Eu", "allowed_in": "neither Raman nor infrared", "gruneisen_parameter": 0.8, "slope_cm-1_per_GPa": 4.3, "kinetic_energy_and_motion": "Mg 100%"}, {"frequency_cm-1": 146, "symmetry": "T1u", "allowed_in": "infrared", "gruneisen_parameter": 0.9, "slope_cm-1_per_GPa": 5.2, "kinetic_energy_and_motion": "Mg 95%"}, {"frequency_cm-1": 150, "symmetry": "T1g", "allowed_in": "neither Raman nor infrared", "gruneisen_parameter": 1.0, "slope_cm-1_per_GPa": 5.9, "kinetic_energy_and_motion": "Mg 99%"}, {"frequency_cm-1": 151, "symmetry": "Eg", "allowed_in": "Raman", "gruneisen_parameter": 1.2, "slope_cm-1_per_GPa": 7.2, "kinetic_energy_and_motion": "Mg 92%"}, {"frequency_cm-1": 156, "symmetry": "T2g", "allowed_in": "Raman", "gruneisen_parameter": 1.2, "slope_cm-1_per_GPa": 7.4, "kinetic_energy_and_motion": "Mg 98%"}, {"frequency_cm-1": 159, "symmetry": "T1u", "allowed_in": "infrared", "gruneisen_parameter": 1.0, "slope_cm-1_per_GPa": 6.2, "kinetic_energy_and_motion": "Mg 99%"}, {"frequency_cm-1": 162, "symmetry": "A1g", "allowed_in": "Raman", "gruneisen_parameter": 1.7, "slope_cm-1_per_GPa": 10.7, "kinetic_energy_and_motion": "Mg 99%"}, {"frequency_cm-1": 164, "symmetry": "Eu", "allowed_in": "neither Raman nor infrared", "gruneisen_parameter": 0.9, "slope_cm-1_per_GPa": 5.6, "kinetic_energy_and_motion": "Mg 100%"}, {"frequency_cm-1": 164, "symmetry": "T2g", "allowed_in": "Raman", "gruneisen_parameter": 1.2, "slope_cm-1_per_GPa": 7.4, "kinetic_energy_and_motion": "Mg 99%"}, {"frequency_cm-1": 164, "symmetry": "A2u", "allowed_in": "neither Raman nor infrared", "gruneisen_parameter": 1.3, "slope_cm-1_per_GPa": 8.6, "kinetic_energy_and_motion": "Mg 100%"}, {"frequency_cm-1": 167, "symmetry": "T1u", "allowed_in": "infrared", "gruneisen_parameter": 1.7, "slope_cm-1_per_GPa": 11.1, "kinetic_energy_and_motion": "Mg 99%"}, {"frequency_cm-1": 176, "symmetry": "T1g", "allowed_in": "neither Raman nor infrared", "gruneisen_parameter": 1.17, "slope_cm-1_per_GPa": 8.0, "kinetic_energy_and_motion": "Mg 95%"}, {"frequency_cm-1": 180, "symmetry": "T2u", "allowed_in": "neither Raman nor infrared", "gruneisen_parameter": 1.45, "slope_cm-1_per_GPa": 10.1, "kinetic_energy_and_motion": "Mg 99%"}, {"frequency_cm-1": 181, "symmetry": "T1u", "allowed_in": "infrared", "gruneisen_parameter": 1.55, "slope_cm-1_per_GPa": 10.9, "kinetic_energy_and_motion": "Mg 99%"}, {"frequency_cm-1": 193, "symmetry": "T1u", "allowed_in": "infrared", "gruneisen_parameter": 1.61, "slope_cm-1_per_GPa": 12.0, "kinetic_energy_and_motion": "Mg 99%"}, {"frequency_cm-1": 196, "symmetry": "T2u", "allowed_in": "neither Raman nor infrared", "gruneisen_parameter": 1.54, "slope_cm-1_per_GPa": 11.7, "kinetic_energy_and_motion": "Mg 97%"}, {"frequency_cm-1": 202, "symmetry": "A2u", "allowed_in": "neither Raman nor infrared", "gruneisen_parameter": 1.46, "slope_cm-1_per_GPa": 11.4, "kinetic_energy_and_motion": "Mg 100%"}, {"frequency_cm-1": 203, "symmetry": "Eg", "allowed_in": "Raman", "gruneisen_parameter": 1.13, "slope_cm-1_per_GPa": 8.9, "kinetic_energy_and_motion": "Mg 100%"}, {"frequency_cm-1": 216, "symmetry": "T2g", "allowed_in": "Raman", "gruneisen_parameter": 1.22, "slope_cm-1_per_GPa": 10.2, "kinetic_energy_and_motion": "Mg 100%"}, {"frequency_cm-1": 226, "symmetry": "A1g", "allowed_in": "Raman", "gruneisen_parameter": 1.11, "slope_cm-1_per_GPa": 9.7, "kinetic_energy_and_motion": "Mg 100%"}, {"frequency_cm-1": 226, "symmetry": "A2u", "allowed_in": "neither Raman nor infrared", "gruneisen_parameter": 1.22, "slope_cm-1_per_GPa": 10.8, "kinetic_energy_and_motion": "Mg 100%"}, {"frequency_cm-1": 245, "symmetry": "T1u", "allowed_in": "infrared", "gruneisen_parameter": 1.45, "slope_cm-1_per_GPa": 13.8, "kinetic_energy_and_motion": "Mg 100%"}, {"frequency_cm-1": 250, "symmetry": "Eu", "allowed_in": "neither Raman nor infrared", "gruneisen_parameter": 1.47, "slope_cm-1_per_GPa": 14.3, "kinetic_energy_and_motion": "Mg 100%"}], "bulk_modulus_GPa": 26}, "ground_state": {"method": "r²SCAN", "program": "dft", "energy_above_hull_meV_per_atom": 0, "magnetic_order": "ferromagnetic", "kind_of_order_is_decided_in_this_method": false}, "notes_on_the_results": {"notes": ["If it's really a metal, free electrons largely hide the infrared lines.", "A separate calculation of its harmonic spectrum, by frozen waves, found no imaginary mode at its own wavevectors.", "The remaining notes are on the crystal's structure and ground state.", "The magnetic order is undecided, since a rougher run with opposed spins, which are slight within the atomic spheres, ended near or below parallel spins and wasn't followed up. DFT often gives a metal weak moments that the real one lacks, so this one's may not be real."]}, "run_times": {"this_property": ["r²SCAN relaxation in a fixed cell, 3 runs (29 atoms, 5×5×5 k-mesh, spin-polarised, 3 steps): 61 to 79 s each on 16 vCPUs (AMD EPYC), summing to 3.4 min.", "r²SCAN finite-difference Γ-point phonons with their ground state, 3 runs (29 atoms, 5×5×5 k-mesh, spin-polarised): 21 to 26 min each on 16 vCPUs (AMD EPYC), summing to 71 min.", "Together these used 20 vCPU-hours."]}}